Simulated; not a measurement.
{"formula": "Pb7Br2F12", "space_group": "P-6", "property": "effective masses", "method": {"name": "r²SCAN without spin–orbit coupling or phonons, as the bare bands' conductivity masses, averaged over each edge's carriers at 300 K", "program": "The DFT code and BoltzTraP2 26.3.1"}, "notes": ["A carrier's mass is the harmonic mean over directions.", "The distance to the next band is the least at one k-point, among the states within 0.1 eV of the edge.", "Spin–orbit coupling on its heavy atoms can change the masses markedly.", "The remaining notes are on the crystal's structure and ground state.", "Without spin–orbit coupling, the gap in r²SCAN of a halide of Tl or Pb is typically about 10% too narrow.", "With spin–orbit coupling a gap in r²SCAN is usually too narrow, so it needn't be nearer the real one than the gap without."], "caution": "Some of these results are doubtful; see the notes after them.", "structure": {"cell": {"a": 10.349, "c": 4.011}, "sites": [["Pb", "1a", 0, 0, 0], ["Pb", "3j", 0.4099, 0.0993, 0], ["Pb", "3k", 0.1062, 0.7133, 0.5], ["Br", "1c", "1/3", "2/3", 0], ["Br", "1f", "2/3", "1/3", 0.5], ["F", "3j", 0.1165, 0.276, 0], ["F", "3j", 0.4337, 0.3852, 0], ["F", "3k", 0.0402, 0.4247, 0.5], ["F", "3k", 0.2049, 0.1267, 0.5]], "relaxed_in": "r²SCAN", "starting_structure": "a measured one from the Crystallography Open Database"}, "values": {"electron_mass_mₑ": 1.5, "electron_masses_by_direction_mₑ": {"in the ab plane": 2.4, "along c": 0.88}, "electron_density_of_states_mass_mₑ": 2.9, "effective_density_of_conduction_states_at_300_K_per_cm3": 1.2e+20, "conduction_bottom_at": "M", "distance_to_the_next_conduction_band_eV": 0.03, "hole_mass_mₑ": 6.2, "hole_masses_by_direction_mₑ": {"in the ab plane": 28, "along c": 2.4}, "hole_density_of_states_mass_mₑ": 6.7, "effective_density_of_valence_states_at_300_K_per_cm3": 4.4e+20, "valence_top_at": "A", "distance_to_the_next_valence_band_eV": 0.0}, "ground_state": {"method": "r²SCAN", "program": "dft", "energy_above_hull_meV_per_atom": 0, "magnetic_order": "none"}, "notes_on_the_results": {"notes": ["With spin–orbit coupling the valence top is at Γ, so the holes' masses may differ from these."], "on_the_method": {"known_error": "We have no test on bands as narrow as its holes', whose masses depend strongly on the functional, and whose real carriers often hop as small polarons."}}, "run_times": {"this_property": ["r²SCAN single point with band energies, 5 runs (21 atoms, 54 k-points): from 14 s (bands at 24 k-points) to 54 s (bands at 320 k-points) on 16 vCPUs (AMD EPYC), summing to 3.1 min.", "r²SCAN single point with band energies (21 atoms, 54 k-points, bands at 5 k-points): 25 s on 4 vCPUs (AMD EPYC).", "BoltzTraP2, band interpolation and Boltzmann transport (21 atoms, 8 bands, 310 irreducible k-points): 11 s on 4 vCPUs (AMD EPYC).", "Together these used 53 vCPU-minutes."]}}